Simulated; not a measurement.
{"formula": "Ca5Mg", "space_group": "Cmmm", "property": "Bader charges", "method": {"name": "r²SCAN, with Bader's analysis of the density", "program": "our DFT code", "known_error": "In our tests on over 100 crystals, our DFT code's and VASP's mean charges of an element differed by 0.01 e in the median, and by about 0.3 e at most, in perchlorates, where our DFT code's match a calculation with all the electrons."}, "notes": ["Sites are numbered by element in the order of the structure's list, and are given only where an element's atoms differ by 0.05 e or more.", "A Bader charge is not an oxidation state: in a salt it's usually smaller, and in an alloy it also counts how the atoms share the space.", "Our own script averages the atoms' charges, and gives any maximum of the density on a bond between two like atoms of a non-metal or metalloid to those atoms.", "Electrons between the atoms, as in an electride, count as an atom's unless the density has a maximum there."], "values": {"mean_charges_e": {"Ca": 0.46, "Mg": -2.29}, "charges_of_unlike_sites_e": {"Ca1": -1.07, "Ca2": 0.94, "Ca3": 0.73}, "mean_basin_volumes_Å3": {"Ca": 32.8, "Mg": 69.2}}, "structure": {"cell": {"a": 5.343, "b": 15.989, "c": 5.455}, "sites": [["Ca", "2a", 0, 0, 0], ["Ca", "4i", 0, 0.3378, 0], ["Ca", "4j", 0, 0.1581, 0.5], ["Mg", "2c", 0.5, 0, 0.5]], "relaxed_in": "r²SCAN", "starting_structure": "a calculated one from the Alexandria database"}, "ground_state": {"method": "r²SCAN", "program": "our DFT code", "energy_above_hull_meV_per_atom": 35, "magnetic_order": "none"}, "run_times": {"this_property": ["Our DFT code, r²SCAN single point with Bader charges (6 atoms, 400 k-points): 27 s on 4 vCPUs (Intel Xeon)."]}}